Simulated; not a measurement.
{"formula": "GaTeCl", "space_group": "Pnnm", "property": "spin–orbit splittings at the band edges", "method": {"name": "r²SCAN with spin–orbit coupling", "program": "dft", "known_error": "In our tests on 11 semiconductors with no atom heavier than tellurium, r²SCAN's split-off energies were typically 5% under the measured ones (in Carrier and Wei, arXiv:cond-mat/0403409), while its gaps are usually too narrow, and its spin splittings have had only one test against measurement (Sakano et al., arXiv:1205.3005)."}, "notes": ["The bands, and so the gap, were made self-consistent with spin–orbit coupling, with no atom moved.", "The crystal has an inversion, which with time reversal keeps every level twofold, so no band's spins are split.", "Coordinates of k are in the reciprocal axes of the conventional cell.", "The remaining notes are on the crystal's structure and ground state.", "The gap in r²SCAN+rVV10 is typically 20 to 30% too narrow, by our tests.", "With spin–orbit coupling a gap in r²SCAN+rVV10 is usually too narrow, so it needn't be nearer the real one than the gap without."], "caution": "The crystal's structure or ground state is in some doubt; see the notes after the results.", "structure": {"cell": {"a": 5.847, "b": 14.401, "c": 4.086}, "sites": [["Ga", "4g", 0.0168, 0.1875, 0], ["Te", "4g", 0.2417, 0.3455, 0], ["Cl", "4g", 0.2622, 0.0727, 0]], "relaxed_in": "r²SCAN+rVV10", "starting_structure": "a measured one from the Crystallography Open Database"}, "values": {"r²SCAN_gap_without_the_coupling_eV": 2.56, "r²SCAN_gap_with_the_coupling_eV": 2.39, "valence_top_at": "Γ", "conduction_bottom_at": "near k = (0.33, 0, 0)", "valence_spin_splitting_meV": 0, "valence_spin_splitting_coefficient_α_eV_Å": 0, "conduction_spin_splitting_meV": 0, "conduction_spin_splitting_coefficient_α_eV_Å": 0}, "ground_state": {"method": "r²SCAN+rVV10", "program": "dft", "energy_above_hull_meV_per_atom": 0, "magnetic_order": "none"}, "notes_on_the_results": {"notes": ["Without the coupling, neither edge is a threefold level that lies clear of the other bands, so no split-off energy is given.", "The remaining notes are on the crystal's structure and ground state.", "Learned potentials relaxed some other structures of this formula and put them higher, and DFT didn't calculate them, so one may still be lower."]}, "run_times": {"this_property": ["r²SCAN single point, 2 runs (12 atoms): 10 s (24 k-points) and 18 s (112 k-points) on 4 vCPUs (AMD EPYC).", "r²SCAN single point with band energies (12 atoms, 24 k-points, bands at 58 k-points): 9 s on 16 vCPUs (AMD EPYC).", "r²SCAN single point with band energies, 2 runs (12 atoms, 24 k-points): 8 s (bands at 7 k-points) and 17 s (bands at 27 k-points) on 4 vCPUs (AMD EPYC).", "r²SCAN+SOC single point with band energies (12 atoms, 24 k-points, with a search for the band edges over many further k-points): 18 s on 16 vCPUs (AMD EPYC).", "Together these used 11 vCPU-minutes."]}}